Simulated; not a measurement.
{"formula": "Cr3H9S2O15", "space_group": "P1", "property": "magnetic ground state among collinear orders", "method": {"name": "r²SCAN+U+rVV10 (U = 1 eV on Cr)", "program": "dft", "known_error": "On oxides and halides with a U in our tests, it told rightly whether a magnet has a net moment or is an antiferromagnet in 158 of 184, missed measured ordered moments by 0.3 μB on average, and gave an order to 10 of 11 that really have none. Its competing phases and elements may have used any of our builds. Put on one zero, their energies agreed within 0.13 meV per atom in nine of ten, but about one magnetic run in fifty ended in another state."}, "notes": ["The moments are spins alone, and a site's is that within a sphere whose radius is about 0.4 of its atom's shortest bond.", "A label such as Cr1 counts that element's sites, in the structure's order.", "In our tests on oxides, the gap in r²SCAN with a U missed measured ones by 0.5 eV on average, and was about as often too wide as too narrow."], "caution": "Some of these results are doubtful; see the notes after them.", "values": {"magnetic_order": "antiferromagnetic", "kind_of_order_is_decided_in_this_method": true, "net_moment_μB_per_formula_unit": 0.0, "site_moments_μB": {"Cr1": [2.41, -2.41], "Cr2": [2.41, -2.41], "Cr3": [2.4, -2.4]}, "list_of_orders": [{"order": "the ground state's order (spins opposed in all of the Cr2–Cr3 pairs at 3.59 Å, all of the Cr1–Cr2 pairs at 3.60 Å, all of the Cr1–Cr3 pairs at 3.60 Å, all of the Cr2–Cr3 pairs at 5.93 Å and none at 5.96 Å)", "energy_meV_per_magnetic_atom": -6.6}, {"order": "spins opposed in all of the Cr2–Cr3 pairs at 3.59 Å, all of the Cr1–Cr2 pairs at 3.60 Å, all of the Cr1–Cr3 pairs at 3.60 Å, none of the Cr2–Cr3 pairs at 5.93 Å and all at 5.96 Å", "energy_meV_per_magnetic_atom": -6.5}, {"order": "spins opposed in all of the Cr2–Cr3 pairs at 3.59 Å, none of the Cr1–Cr2 pairs at 3.60 Å, all of the Cr1–Cr3 pairs at 3.60 Å, all of the Cr2–Cr3 pairs at 5.93 Å and all at 5.96 Å", "energy_meV_per_magnetic_atom": -4.1}, {"order": "parallel spins", "energy_meV_per_magnetic_atom": 0}]}, "structure": {"cell": {"a": 6.951, "b": 6.97, "c": 6.973, "alpha": 62.8, "beta": 62.34, "gamma": 62.79}, "sites": [["Cr", "1a", 0, 0, 0], ["Cr", "1a", 0.0006, 0.5027, 0.4945], ["Cr", "1a", 0.4969, 0.0075, 0.4958], ["H", "1a", 0.1453, 0.9274, 0.461], ["H", "1a", 0.2846, 0.692, 0.1857], ["H", "1a", 0.3068, 0.7173, 0.8047], ["H", "1a", 0.3065, 0.3071, 0.214], ["H", "1a", 0.6869, 0.6995, 0.7833], ["H", "1a", 0.7055, 0.28, 0.2026], ["H", "1a", 0.7143, 0.3037, 0.8091], ["H", "1a", 0.8895, 0.9018, 0.5645], ["H", "1a", 0.9377, 0.098, 0.6067], ["S", "1a", 0.306, 0.314, 0.8031], ["S", "1a", 0.6848, 0.6957, 0.1933], ["O", "1a", 0.1185, 0.7377, 0.2338], ["O", "1a", 0.1634, 0.1743, 0.9976], ["O", "1a", 0.1657, 0.5077, 0.6622], ["O", "1a", 0.2604, 0.2664, 0.3789], ["O", "1a", 0.2689, 0.8807, 0.766], ["O", "1a", 0.3934, 0.4024, 0.8901], ["O", "1a", 0.503, 0.1749, 0.6602], ["O", "1a", 0.486, 0.8372, 0.3352], ["O", "1a", 0.5995, 0.6065, 0.1055], ["O", "1a", 0.7249, 0.1258, 0.2222], ["O", "1a", 0.7463, 0.7522, 0.617], ["O", "1a", 0.8225, 0.5047, 0.3365], ["O", "1a", 0.8274, 0.8355, -0.0011], ["O", "1a", 0.8812, 0.2523, 0.7489], ["O", "1a", 0.9819, 0.0088, 0.5025]], "relaxed_in": "r²SCAN+U+rVV10 (U = 1 eV on Cr)", "starting_structure": "a guess, made by putting other elements into another crystal's structure, and relaxing or resizing it with learned potentials"}, "ground_state": {"method": "r²SCAN+U+rVV10", "program": "dft", "energy_above_hull_meV_per_atom": 0}, "notes_on_the_results": {"notes": ["By their coarse meshes of k-points, the list's energies can be several meV off.", "Spins are opposed in all of the Cr2–Cr3 pairs at 3.60 Å and in all of the Cr1–Cr2 pairs at 3.60 Å. The spins form (012) layers 1.5 Å apart, two up and two down.", "This is the lowest state found from 33 collinear starts. The list's distances and energies, per Cr, are from rougher runs with fewer k-points, on the structure relaxed from parallel spins. With the two compared states relaxed and with the full k-points, this state lies 7.2 meV per Cr below parallel spins. The list leaves out further states, from −4.0 up."]}}